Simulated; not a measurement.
{"formula": "Ni2HfSb", "space_group": "P6_3/mmc", "property": "optical response and colour of a metal", "method": {"name": "r²SCAN", "program": "dft", "known_error": "In our tests on 21 metals, its reflectance near 633 nm missed the measured one by 4 percentage points in the median, but by 19 to 28 in copper, TiN and AuAl₂, and in an earlier test by 38 in VN."}, "notes": ["The spectrum is that of independent particles, without local fields or spin–orbit coupling. The free electrons' damping isn't calculated, but taken as 0.1 eV. The transitions between bands are smeared by 0.1 eV, and their lifetimes, which would smooth peaks and dips, are left out.", "A reflectance is a flat surface's at normal incidence, and the colour is that of its mirror reflection in daylight. They and ε are means over polarisations. The film is free-standing and has that mean ε, and the sunlight is AM1.5G. The sphere is far smaller than the wavelength, and a value for a range is a mean over photon energy. The dip is the lowest clear local minimum from 390 to 750 nm, and its place is only rough.", "The lowest plasmon is taken as the first energy at which ε₁ rises through zero with an ε₂ under 2, or under 5 if that zero is sharp. The strongest peak of energy loss can lie far higher. Over 8 eV ε₁ often grazes zero, so the plasmon can be many eV wide, and another zero could have counted. Its energy hasn't been tested against measurement."], "caution": "The crystal's structure or ground state is in some doubt; see the notes after the results.", "structure": {"cell": {"a": 4.178, "c": 8.232}, "sites": [["Ni", "4f", "1/3", "2/3", 0.5966], ["Hf", "2c", "1/3", "2/3", 0.25], ["Sb", "2a", 0, 0, 0]], "relaxed_in": "r²SCAN", "starting_structure": "a calculated one from the Materials Project"}, "values": {"unscreened_plasma_energy_of_free_electrons_eV": 3.37, "least_unscreened_plasma_energy_over_polarisations_eV": 2.07, "polarisation_of_plasmon_and_onset": "across c", "lowest_plasmon_eV": 15.25, "interband_onset_eV": null, "reflectance_percent": {"450 nm": 44, "550 nm": 48, "633 nm": 46, "650 nm": 45}, "permittivity_at_633_nm": {"ε1": 11, "ε2": 17}, "dip_in_reflectance": {"wavelength_nm": 660, "reflectance_percent": 45}, "interband_ε2": {"0.5 eV": 11, "0.75 eV": 11, "1 eV": 35, "1.25 eV": 20, "1.5 eV": 17, "2 eV": 18, "3 eV": 16, "5 eV": 13}, "colour_CIELAB": {"L*": 74, "a*": 0, "b*": 3, "C*": 3}, "sunlight_absorbed_by_an_opaque_piece_percent": 51, "daylight_through_a_10_nm_film_percent": 25, "width_of_hyperbolic_range_eV": 0.0, "absorption_of_a_small_sphere_in_water_um2_per_um3": {"400 to 700 nm": 11, "700 to 1350 nm": 5.0}, "mean_interband_ε2_from_800_to_2500_nm": 20}, "ground_state": {"method": "r²SCAN", "program": "dft", "energy_above_hull_meV_per_atom": 50, "magnetic_order": "none"}, "notes_on_the_results": {"notes": ["The free electrons' plasma energy is 3.37 eV (3.9 across c and 2.1 along c). The plasmon is given for light polarised across c, where the crystal conducts best. That polarisation's ε₁ first rises through zero at 0.65 eV, but with an ε₂ of 15 that is too damped to count as a plasmon. The lowest zero that is sharp, or has little loss, is the plasmon at 15.25 eV.", "Up to 8 eV, the mean ε₂ of the transitions between bands has a local peak of 35 at 1.0 eV. For light polarised across c, the ε₂ of the transitions between bands is already over 1 at 0.3 eV, the lowest energy that is looked at, so no onset is given. A clear window, in which it stays under 1 just above the plasmon, is looked for only where the plasmon lies under 5 eV.", "At 633 nm, depending on the polarisation, it reflects 45% across c and 48% along c, a contrast of 3 points.", "The absorption of a small sphere of it in water has no strong, clear peak between 0.5 and 5 eV, but rises to 38 μm² per μm³ by 5 eV. The sphere's plasmon needs ε₁ near −3.5 and a small ε₂.", "From 6.06 eV to 6.51 eV, ε₁ is negative for one polarisation and positive for another, and that is the widest of several such stretches. But to count as hyperbolic it has to be larger in size than ε₂ in both, and no such range is 0.05 eV wide. Within that stretch it comes nearest at 6.30 eV, where ε is −2.8 + 9.3i across c and 2.4 + 7.9i along c.", "The remaining notes are on the crystal's structure and ground state.", "Learned potentials relaxed some other structures of this formula and put them higher, and DFT didn't calculate them, so one may still be lower."]}, "run_times": {"this_property": ["r²SCAN single point with independent-particle optics (8 atoms, 726 k-points, 69 empty bands): 11 min on 4 vCPUs (AMD EPYC)."]}}